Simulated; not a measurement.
{"formula": "Y2W3O12", "space_group": "Pbcn", "property": "band gap", "method": {"name": "HSE06, without phonons or spin–orbit coupling, but for the values that name the coupling", "program": "dft"}, "notes": ["The change that spin–orbit coupling makes to the gap is from HSE06 made self-consistent with it.", "Coordinates of k are in the reciprocal axes of the conventional cell.", "The remaining notes are on the crystal's structure and ground state.", "A real form can lie above another if it is made at high pressure or temperature. DFT can also misrank two forms, as r²SCAN puts rutile above anatase, and hcp Co above bcc."], "caution": "The crystal's structure or ground state is in some doubt; see the notes after the results.", "structure": {"cell": {"a": 14.05, "b": 10.05, "c": 10.158}, "sites": [["Y", "8d", 0.1179, 0.2508, 0.032], ["W", "4c", 0, 0.5256, 0.25], ["W", "8d", 0.143, 0.1085, 0.3844], ["O", "8d", 0.0329, 0.1802, 0.431], ["O", "8d", 0.0616, 0.3727, 0.8646], ["O", "8d", 0.0831, 0.4232, 0.1662], ["O", "8d", 0.139, 0.0658, 0.9121], ["O", "8d", 0.1627, 0.1394, 0.2145], ["O", "8d", 0.236, 0.18, 0.4794]], "relaxed_in": "r²SCAN", "starting_structure": "a calculated one from the Materials Project"}, "values": {"band_gap_eV": 6.18, "gap_type": "indirect", "valence_top_at": "Γ", "conduction_bottom_at": "zone-boundary point k = (0, 0.5, 0)", "least_direct_gap_eV": 6.23, "least_direct_gap_at": "zone-boundary point k = (0, 0.5, 0)", "band_gap_with_spin_orbit_eV": 6.16, "least_direct_gap_with_spin_orbit_eV": 6.22}, "ground_state": {"method": "r²SCAN", "program": "dft", "energy_above_hull_meV_per_atom": 17, "band_gap_eV": 5.09, "band_gap_with_spin_orbit_eV": 5.07, "magnetic_order": "none"}, "notes_on_the_results": {"notes": ["The remaining notes are on the crystal's structure and ground state.", "The crystal lies 17 meV per atom above another structure of this formula, one built by analogy in space group C2/c."], "on_the_method": {"known_error": "In our tests on 35 oxides of early transition metals to which it gave over 4 eV, HSE06's gap was always wider than the measured one, mostly an edge of absorption, by 1.0 eV on average."}}, "run_times": {"this_property": ["HSE06 single point with band energies (68 atoms, 4 k-points, bands at 3 k-points): 72 s on 32 vCPUs (AMD EPYC).", "HSE06 single point (68 atoms, 4 k-points): 35 s on 32 vCPUs (AMD EPYC).", "HSE06+SOC single point (68 atoms, 4 k-points): 7.5 min on 32 vCPUs (Intel Xeon).", "Together these used 4.9 vCPU-hours."]}}